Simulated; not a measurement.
{"series": "Guests put into the same voids of amorphous W₃₉Si₂₃N₃₈, in which only the guest changes", "guest": "Re", "host": "amorphous W₃₉Si₂₃N₃₈", "what": "One extra Re atom, put in turn into each cell's roomiest void and the roomiest that lies 4.5 Å or more from that, and the lowest way that was found out of the place in which it comes to rest. That can be the site of a host atom, which it has pushed away. These are single hops, often uphill or with neighbours moving too, and not a path across the film.", "method": "Plane-wave PAW DFT in our DFT code, in neutral cells at the host's own lattice, with a Gaussian smearing of 0.1 eV and no vibrational terms. r²SCAN relaxed the atoms to about 0.025 eV/Å, and ran climbing-image elastic bands to 0.06, at the one k-point (¼, ¼, ¼) and without the program's default test that a top has only one unstable direction. Its energies are single points with a search for lower electronic states, on a shifted 2×2×2 mesh, with a smooth cutoff centred on 510 eV, and are extrapolated to no smearing. PBEsol and RPBE have the same structures, scaled to the host's volume in that functional, with no relaxation or search of their own, so a very low barrier can come out negative. They start from r²SCAN's state, or for a foreign guest from V to Ni afresh, with a moment on it.", "search": "The learned potential PET-MAD-S 1.6 let the guest fall, up to six times, to any lower state that it found within 2 Å or behind a barrier under 0.3 eV. It then pulled it in up to 16 directions until it rested in a well 2 Å or more away, and relaxed up to six of those paths. r²SCAN ran up to four of the lowest. From r²SCAN's start, another learned potential then made bands to up to 32 points around the guest, and r²SCAN ran up to three of the lowest. Where r²SCAN met a lower start, both searches proposed again from there, for up to six rounds in all. r²SCAN's lowest band from the last start that moves the guest 1.8 Å or more is given, with any that ends in a well preferred.", "definitions": "The solution energy is the cell's with the guest, less the host's and that of an atom of the guest's element. Where the host relaxed to a lower state once the guest was taken out, that state is the reference (host_settled_by_eV). The barrier is the path's top over its start, and the top over the element is the sum of those two. Any settling of the glass along the path counts in its top and end. Where the guest's resting place includes the chief moves of a still lower state, which the same cell reached once a guest was taken out in another run, that one is the reference (host_settled_in_another_run_by_eV). An element's reference is its crystal, relaxed in each functional: hexagonal close-packed Re. A rate is (kT/h) exp(−barrier/kT), with that prefactor assumed, for a guest that is already at the start. It ignores the hop back, and so is no rate of diffusion. Neighbours lie within 0.45 Å of the sum of the two covalent radii. Charges and volumes are Bader's, and are null where the program warned of unstable basins at or beside the guest, and for Be, whose charges proved erratic. Moments are Hirshfeld's, and in a host that is otherwise no magnet a small one on the cell alone may be an artefact. atoms_near lists those within 3.6 Å of the guest, by their x, y and z from it in Å. band is at the one k-point, and gives each image's distance of the guest from its start in Å, and its energy in eV. Of the other bands, an unfinished one was usually stopped as too high, so its top is no saddle, and one to no well ends under 0.05 eV below its top. band's_warnings are the program's own codes. estimated_change_at_a_relaxed_volume_eV comes from the pressures and the bulk modulus, and isn't included in any value.", "lab_check": "This missed its check. It rests on three loose measurements of Cu's activation energy, with a mark of 25% on average. The last probably includes the energy of solution, and our mean top over the element is 58% under it. We found no value that we could use for amorphous Ta–N, Ta–Si–N, Ti–Si–N, W–N or a carbide. In 32 scored cases in metallic glasses the same barrier was on average 53% off, and too low in all. So these single hops' barriers and rates shouldn't be taken for those of long-range diffusion. No solution energy was checked.", "known_errors": "Sites differ, so in nitrides and carbides a case's mean solution energy has a standard error of about 0.24 eV (34% of its typical size), and its mean barrier one of 0.23 eV (18%). In other hosts those are 0.16 eV (26%) and 0.18 eV (16%). A missed path leaves a barrier too high, and a missed site leaves a solution energy too high and usually its barrier too low. A settling of the glass that no run exposed counts as binding, and leaves a solution energy too low. The later rounds of the search lowered the first round's top by over 0.1 eV in 161 of 791 voids. In 5% of hops the motion across the top is chiefly the host's, so the barrier of the guest's own step may differ. In 15 cases, a search twice as hard from another seed moved 90 solution energies by a mean of 0.24 eV (31% of their mean size): 22 down and 14 up by over 0.1 eV, and at worst by 2.0. It moved 88 barriers by a mean of 0.29 eV (22% of their mean size): 22 down and 24 up by over 0.1 eV, and at worst by 2.5. It moved those 15 cases' mean barriers by a mean of 0.16 eV (12% of their mean size). Going from the one k-point to the mesh moved 1309 barriers of voids and vacancies by a mean of 0.05 eV (5% of their mean size), and a 3×3×3 mesh then moved 16 voids' barriers by a mean of 0.02 eV (1% of their mean size). VASP's r²SCAN, on the same structures, differed from 23 barriers by a mean of 0.005 eV (0.5% of their mean size). The test of a top's order left 13 voids' barriers unchanged, 12 of them in metallic glasses. Three more, in trial cells of nitrides, gave no comparison, as the repeat found a lower start. No larger cell was tried.", "the_host": {"cells": "3 periodic cells with no surface, chosen from four or five for a low energy and no strong Bragg peak, though so small a cell can be partly ordered or demixed. Learned potentials quenched them from the melt (NEP89, under 1 GPa, at about 7 and 30 K/ps), with springs to keep hot anions from pairing. The learned PET-MAD-S 1.6 annealed each briefly and kept whichever of 330 or more local disturbances, swaps of unlike atoms among them, lowered it, and r²SCAN relaxed it to about zero stress. Such a glass can still settle further, and a deposited film can be more porous, less pure or crystalline.", "atoms_in_a_cell": {"N": 43, "Si": 26, "W": 43}, "in_r²SCAN_without_spin": {"density_g_cm3": 10.99, "one_cell's_rough_bulk_modulus_GPa": 190, "states_at_the_Fermi_level_per_eV_and_atom": 0.27, "mean_Bader_charges_e": {"N": -1.89, "Si": 1.61, "W": 0.91}}}, "over_the_voids": {"solution_energy_eV": {"count": 6, "mean": {"PBEsol": 0.66, "RPBE": 1.05}, "r²SCAN's_range": [2.14], "r²SCAN's_standard_error": 0.29, "methods'_agreement_beyond_0.05_eV": {"on_each_member's_sign": {"agree": 6, "disagree": 0}, "on_each_pair's_order": {"agree": 14, "disagree": 0, "too_close_to_tell": 1}}}, "barrier_eV": {"count": 6, "mean": {"r²SCAN": 1.65, "PBEsol": 1.59, "RPBE": 1.41}, "r²SCAN's_range": [0.67], "r²SCAN's_standard_error": 0.31, "methods'_agreement_beyond_0.05_eV": {"on_each_member's_sign": {"agree": 6, "disagree": 0}, "on_each_pair's_order": {"agree": 11, "disagree": 2, "too_close_to_tell": 2}}}, "top_over_the_element_eV": {"count": 6, "mean": {"r²SCAN": 2.6, "PBEsol": 2.26, "RPBE": 2.46}, "r²SCAN's_range": [1.55, 3.34], "methods'_agreement_beyond_0.05_eV": {"on_each_member's_sign": {"agree": 6, "disagree": 0}, "on_each_pair's_order": {"agree": 11, "disagree": 1, "too_close_to_tell": 3}}}}, "voids": [{"cell": 1, "solution_energy_eV": {"PBEsol": 0.22, "RPBE": 0.32}, "barrier_eV": {"r²SCAN": 2.28, "PBEsol": 2.34}, "top_over_the_element_eV": {"PBEsol": 2.57}, "end_over_start_eV": {"r²SCAN": -0.6, "PBEsol": -0.5, "RPBE": -0.59}, "log10_of_the_hop's_rate_per_s": {"100 °C": {"r²SCAN": -17.9, "PBEsol": -18.8, "RPBE": -14.7, "spread": 4.1}, "400 °C": {"r²SCAN": -3.9, "PBEsol": -4.4, "RPBE": -2.1, "spread": 2.3}}, "in_r²SCAN": {"start's_distance_from_the_void_Å": 1.3, "at_the_start": {"neighbours": {"N": {"count": 2, "shortest_Å": 2.07, "mean_Å": 2.09}, "Si": {"count": 1, "shortest_Å": 2.39, "mean_Å": 2.39}, "W": {"count": 6, "shortest_Å": 2.61, "mean_Å": 2.84}}, "charge_e": 0.12, "volume_Å³": 17.7, "moment_μB": 0.0, "atoms_near": "N -0.50 -1.74 -1.00; N 1.13 0.08 1.78; Si -2.31 0.48 -0.37; W -1.82 -1.69 0.78; W -0.68 0.75 2.49; W -0.60 1.75 -2.17; W 1.61 -2.20 -0.93; W 0.84 -2.09 1.95; W -1.49 2.63 0.41; N 2.14 2.17 0.24; Si -0.46 -1.50 -2.77; Si 2.48 1.17 1.65; N 2.53 -2.14 0.79; Si 0.79 3.25 0.80; N 1.37 1.79 -2.68; N 1.23 -1.67 -2.93"}, "host_atoms_displaced_over_1_Å_at_the_start": {"W": 2}, "rise_in_the_cell's_pressure_on_insertion_GPa": 1.7, "estimated_change_at_a_relaxed_volume_eV": {"solution_energy": -0.1, "barrier": -0.16}, "at_the_top": {"neighbours": {"N": {"count": 1, "shortest_Å": 2.3, "mean_Å": 2.3}, "Si": {"count": 1, "shortest_Å": 2.38, "mean_Å": 2.38}, "W": {"count": 7, "shortest_Å": 2.45, "mean_Å": 2.81}}, "charge_e": -0.45, "volume_Å³": 18.7, "moment_μB": 0.0}, "moving_most_across_the_top": "the guest", "at_the_end": {"neighbours": {"N": {"count": 1, "shortest_Å": 2.09, "mean_Å": 2.09}, "Si": {"count": 2, "shortest_Å": 2.45, "mean_Å": 2.53}, "W": {"count": 8, "shortest_Å": 2.51, "mean_Å": 2.9}}, "charge_e": -0.31, "volume_Å³": 17.8, "moment_μB": 0.0}, "jump_Å": 2.87, "neighbours_left_behind": 5, "other_atoms_that_moved_over_1_Å": ["W 1.4"], "band": [[0.0, 0.0], [0.2, 0.25], [0.2, 1.02], [0.5, 0.91], [1.0, 1.5], [1.4, 1.59], [1.8, 2.24], [2.5, 0.66], [2.8, -0.32], [2.9, -0.65], [2.9, -0.45]], "band's_warnings": ["neb_end_point"], "other_bands'_tops_eV": ["2.33", "2.46 (unfinished)", "2.47 (unfinished)", "2.76 (unfinished)", "2.97 (unfinished)", "3.18 (unfinished)"], "moved_with_spin": false, "rise_in_the_cell's_pressure_from_start_to_top_GPa": 1.26}}, {"cell": 1, "barrier_eV": {"PBEsol": 1.93, "RPBE": 1.98}, "end_over_start_eV": {"PBEsol": 1.52, "RPBE": 1.66}, "log10_of_the_hop's_rate_per_s": {"100 °C": {"r²SCAN": -19.0, "PBEsol": -13.2, "RPBE": -13.8, "spread": 5.8}, "400 °C": {"r²SCAN": -4.5, "PBEsol": -1.3, "RPBE": -1.7, "spread": 3.2}}, "host_settled_in_another_run_by_eV": {"r²SCAN": 0.18}, "in_r²SCAN": {"start's_distance_from_the_void_Å": 2.5, "at_the_start": {"neighbours": {"N": {"count": 3, "shortest_Å": 2.01, "mean_Å": 2.17}, "Si": {"count": 4, "shortest_Å": 2.26, "mean_Å": 2.48}, "W": {"count": 3, "shortest_Å": 2.98, "mean_Å": 3.13}}, "charge_e": -0.09, "volume_Å³": 17.8, "moment_μB": 0.2, "cell's_moment_μB": 0.5, "atoms_near": "N -1.99 -0.26 0.18; N 0.13 -2.00 0.90; Si 0.66 0.91 -1.97; N 2.21 -0.38 0.49; Si -0.63 1.70 1.53; Si 0.13 -2.47 -0.90; Si 1.42 -1.27 1.84; W -2.32 -0.72 -1.72; W 2.25 -1.36 -1.57; Si -2.66 -0.34 1.76; N -1.39 2.92 0.41; W 0.80 3.26 -0.05; N 0.73 -0.61 3.31; N -1.94 1.06 2.69; Si 3.22 1.02 0.86; N 0.59 2.84 2.08"}, "host_atoms_displaced_over_1_Å_at_the_start": {"N": 3}, "rise_in_the_cell's_pressure_on_insertion_GPa": 0.55, "estimated_change_at_a_relaxed_volume_eV": {"solution_energy": -0.05, "barrier": -0.01}, "at_the_top": {"neighbours": {"N": {"count": 2, "shortest_Å": 2.03, "mean_Å": 2.07}, "Si": {"count": 2, "shortest_Å": 2.35, "mean_Å": 2.37}, "W": {"count": 4, "shortest_Å": 2.63, "mean_Å": 2.78}}, "charge_e": -0.16, "volume_Å³": 18.0, "moment_μB": 0.0}, "moving_most_across_the_top": "N, 3.0 Å from the guest", "at_the_end": {"neighbours": {"N": {"count": 2, "shortest_Å": 2.04, "mean_Å": 2.07}, "Si": {"count": 3, "shortest_Å": 2.4, "mean_Å": 2.52}, "W": {"count": 4, "shortest_Å": 2.61, "mean_Å": 2.79}}, "charge_e": 0.04, "volume_Å³": 17.2, "moment_μB": 0.0}, "jump_Å": 2.19, "neighbours_left_behind": 5, "other_atoms_that_moved_over_1_Å": ["N 1.8", "W 1.1"], "band": [[0.0, 0.0], [0.5, 1.25], [1.1, 1.78], [1.6, 1.06], [1.6, 1.33], [1.6, 1.17], [1.7, 1.44], [1.9, 1.69], [2.0, 1.89], [2.0, 2.24], [2.2, 1.95]], "other_bands'_tops_eV": ["3.20", "3.63", "2.42 (unfinished)", "2.50 (unfinished)", "3.21 (unfinished)", "3.44 (unfinished)"], "moved_with_spin": false, "rise_in_the_cell's_pressure_from_start_to_top_GPa": 0.08}}, {"cell": 2, "solution_energy_eV": {"r²SCAN": 1.0, "PBEsol": 0.72}, "barrier_eV": {"r²SCAN": 2.34, "PBEsol": 2.23, "RPBE": 1.98}, "top_over_the_element_eV": {"r²SCAN": 3.34, "PBEsol": 2.96, "RPBE": 3.13}, "end_over_start_eV": {"PBEsol": 1.04, "RPBE": 0.92}, "log10_of_the_hop's_rate_per_s": {"100 °C": {"r²SCAN": -18.7, "PBEsol": -17.2, "RPBE": -13.9, "spread": 4.8}, "400 °C": {"r²SCAN": -4.4, "PBEsol": -3.6, "RPBE": -1.7, "spread": 2.7}}, "in_r²SCAN": {"start's_distance_from_the_void_Å": 1.9, "at_the_start": {"neighbours": {"N": {"count": 3, "shortest_Å": 2.11, "mean_Å": 2.26}, "Si": {"count": 3, "shortest_Å": 2.38, "mean_Å": 2.5}, "W": {"count": 5, "shortest_Å": 2.68, "mean_Å": 3.0}}, "charge_e": 0.18, "volume_Å³": 17.8, "moment_μB": 0.0, "cell's_moment_μB": 0.6, "atoms_near": "N 1.00 -0.26 -1.84; N -1.30 1.05 -1.50; Si -1.46 -1.69 0.79; N 0.05 1.14 2.12; Si 1.70 0.23 1.74; Si -0.53 -0.03 -2.62; W 2.29 -1.28 -0.54; W 0.89 -2.22 1.60; W 2.18 1.39 -1.67; W -0.08 2.77 -1.48; Si -0.63 -0.18 3.10; W -0.90 -2.81 -1.35; N -1.49 -1.44 -2.74; Si 1.79 2.91 0.46; N -1.01 3.35 0.10"}, "host_atoms_displaced_over_1_Å_at_the_start": {}, "rise_in_the_cell's_pressure_on_insertion_GPa": -0.16, "estimated_change_at_a_relaxed_volume_eV": {"solution_energy": 0.0, "barrier": -0.08}, "at_the_top": {"neighbours": {"N": {"count": 1, "shortest_Å": 1.99, "mean_Å": 1.99}, "Si": {"count": 4, "shortest_Å": 2.37, "mean_Å": 2.7}, "W": {"count": 4, "shortest_Å": 2.43, "mean_Å": 2.61}}, "charge_e": -0.12, "volume_Å³": 18.4, "moment_μB": 0.0, "atoms_near": "N 0.73 1.31 -1.32; Si -1.67 -0.89 1.43; W -1.60 -1.51 -1.03; W 2.41 0.28 -0.31; W 0.76 -0.89 2.26; Si -0.89 1.40 -2.09; Si 1.21 1.55 1.99; Si 0.35 -2.83 0.75; W 1.25 -2.25 -1.56; N -1.94 0.04 -2.35; N -1.70 2.52 -1.08; N 2.97 -1.57 -0.73"}, "moving_most_across_the_top": "the guest", "at_the_end": {"neighbours": {"N": {"count": 1, "shortest_Å": 2.07, "mean_Å": 2.07}, "Si": {"count": 4, "shortest_Å": 2.5, "mean_Å": 2.73}, "W": {"count": 6, "shortest_Å": 2.47, "mean_Å": 2.85}}, "charge_e": -0.11, "volume_Å³": 17.3, "moment_μB": 0.0}, "jump_Å": 1.99, "neighbours_left_behind": 4, "other_atoms_that_moved_over_1_Å": ["W 1.4"], "band": [[0.0, 0.0], [0.0, 0.04], [0.5, 1.1], [1.0, 1.91], [1.5, 2.31], [1.8, 2.18], [2.0, 1.69], [2.0, 1.2], [2.0, 1.12]], "other_bands'_tops_eV": ["2.31", "2.36", "2.51 (unfinished)"], "proposed_paths_that_gave_no_band": 1, "moved_with_spin": false, "rise_in_the_cell's_pressure_from_start_to_top_GPa": 1.9}}, {"cell": 2, "solution_energy_eV": {"r²SCAN": 0.61, "PBEsol": 0.29, "RPBE": 0.71}, "barrier_eV": {"r²SCAN": 0.94, "PBEsol": 0.88, "RPBE": 0.74}, "top_over_the_element_eV": {"r²SCAN": 1.55, "PBEsol": 1.18, "RPBE": 1.45}, "end_over_start_eV": {"r²SCAN": 0.79, "PBEsol": 0.75, "RPBE": 0.71}, "log10_of_the_hop's_rate_per_s": {"100 °C": {"r²SCAN": 0.1, "PBEsol": 1.0, "RPBE": 2.9, "spread": 2.8}, "400 °C": {"r²SCAN": 6.1, "PBEsol": 6.5, "RPBE": 7.6, "spread": 1.5}}, "in_r²SCAN": {"start's_distance_from_the_void_Å": 0.1, "at_the_start": {"neighbours": {"N": {"count": 3, "shortest_Å": 2.08, "mean_Å": 2.13}, "Si": {"count": 1, "shortest_Å": 2.88, "mean_Å": 2.88}, "W": {"count": 7, "shortest_Å": 2.69, "mean_Å": 2.81}}, "charge_e": 0.36, "volume_Å³": 16.4, "moment_μB": 0.0, "cell's_moment_μB": 0.6}, "host_atoms_displaced_over_1_Å_at_the_start": {}, "rise_in_the_cell's_pressure_on_insertion_GPa": 0.78, "estimated_change_at_a_relaxed_volume_eV": {"solution_energy": -0.02, "barrier": -0.03}, "at_the_top": {"neighbours": {"N": {"count": 2, "shortest_Å": 2.01, "mean_Å": 2.04}, "Si": {"count": 2, "shortest_Å": 2.66, "mean_Å": 2.68}, "W": {"count": 7, "shortest_Å": 2.43, "mean_Å": 2.9}}, "charge_e": 0.21, "volume_Å³": 16.3, "moment_μB": 0.0, "atoms_near": "N -0.88 -0.03 -1.80; N -0.10 1.56 1.35; W 0.85 -1.97 1.14; Si -0.40 1.75 -1.96; Si -1.75 1.91 0.74; W -0.13 -2.13 -1.69; W 2.22 -0.72 -1.43; N -2.77 0.51 0.66; W -2.59 -0.84 -1.02; W 1.17 0.55 2.70; W -2.08 -1.05 1.91; N -1.51 2.56 -0.84; Si -1.55 -2.86 0.30; N 2.30 -0.99 2.13; W 2.02 2.17 -1.84"}, "moving_most_across_the_top": "the guest", "at_the_end": {"neighbours": {"N": {"count": 3, "shortest_Å": 2.06, "mean_Å": 2.16}, "Si": {"count": 3, "shortest_Å": 2.64, "mean_Å": 2.8}, "W": {"count": 6, "shortest_Å": 2.41, "mean_Å": 2.78}}, "charge_e": 0.24, "volume_Å³": 15.9, "moment_μB": 0.0}, "jump_Å": 2.22, "neighbours_left_behind": 6, "other_atoms_that_moved_over_1_Å": [], "band": [[0.0, 0.0], [0.2, 0.05], [0.5, 0.03], [1.1, 0.04], [1.1, 0.47], [1.8], [2.2, 0.87]], "band's_warnings": ["neb_end_point"], "other_bands'_tops_eV": ["1.39", "2.28 (unfinished)", "2.71 (unfinished)"], "moved_with_spin": false, "rise_in_the_cell's_pressure_from_start_to_top_GPa": 0.56}}, {"cell": 3, "solution_energy_eV": {"r²SCAN": 2.14, "PBEsol": 1.71, "RPBE": 2.47}, "barrier_eV": {"r²SCAN": 0.67, "PBEsol": 0.85, "RPBE": 0.51}, "top_over_the_element_eV": {"r²SCAN": 2.82, "PBEsol": 2.56, "RPBE": 2.98}, "end_over_start_eV": {"r²SCAN": 0.28, "PBEsol": 0.39, "RPBE": 0.09}, "log10_of_the_hop's_rate_per_s": {"100 °C": {"r²SCAN": 3.8, "PBEsol": 1.4, "RPBE": 6.0, "spread": 4.6}, "400 °C": {"r²SCAN": 8.1, "PBEsol": 6.8, "RPBE": 9.3, "spread": 2.5}}, "host_settled_in_another_run_by_eV": {"r²SCAN": 0.54}, "in_r²SCAN": {"start's_distance_from_the_void_Å": 1.6, "at_the_start": {"neighbours": {"N": {"count": 3, "shortest_Å": 1.95, "mean_Å": 2.07}, "Si": {"count": 1, "shortest_Å": 2.76, "mean_Å": 2.76}, "W": {"count": 3, "shortest_Å": 2.42, "mean_Å": 2.84}}, "charge_e": 0.87, "volume_Å³": 17.5, "moment_μB": 0.0}, "host_atoms_displaced_over_1_Å_at_the_start": {"N": 1, "W": 1}, "rise_in_the_cell's_pressure_on_insertion_GPa": -0.41, "estimated_change_at_a_relaxed_volume_eV": {"solution_energy": 0.0, "barrier": -0.04}, "at_the_top": {"neighbours": {"N": {"count": 2, "shortest_Å": 1.98, "mean_Å": 2.07}, "Si": {"count": 2, "shortest_Å": 2.42, "mean_Å": 2.65}, "W": {"count": 5, "shortest_Å": 2.43, "mean_Å": 3.06}}, "charge_e": 0.3, "volume_Å³": 19.4, "moment_μB": 0.0}, "moving_most_across_the_top": "the guest", "at_the_end": {"neighbours": {"N": {"count": 3, "shortest_Å": 1.94, "mean_Å": 2.18}, "Si": {"count": 1, "shortest_Å": 2.31, "mean_Å": 2.31}, "W": {"count": 4, "shortest_Å": 2.39, "mean_Å": 2.77}}, "charge_e": 0.22, "volume_Å³": 18.5, "moment_μB": 0.0}, "jump_Å": 1.89, "neighbours_left_behind": 2, "other_atoms_that_moved_over_1_Å": ["Si 1.1"], "band": [[0.0, 0.0], [0.1, 0.24], [0.2, 0.33], [0.2, 0.24], [0.4, 0.58], [0.8, 0.68], [1.3, 0.19], [1.7, 0.29], [1.9, 0.16], [1.9, 0.23], [1.9, 0.35]], "band's_warnings": ["neb_end_point"], "other_bands'_tops_eV": ["1.87 (unfinished)", "2.01 (unfinished)", "2.30 (unfinished)", "2.61 (unfinished)", "3.78 (unfinished)", "1.96 (unfinished)"], "moved_with_spin": false, "rise_in_the_cell's_pressure_from_start_to_top_GPa": 1.4}}, {"cell": 3, "doubts": ["Some of these results are doubtful; see the notes after them."], "solution_energy_eV": {"r²SCAN": 1.32, "PBEsol": 0.88, "RPBE": 1.29}, "barrier_eV": {"r²SCAN": 1.31, "PBEsol": 1.33, "RPBE": 1.22}, "top_over_the_element_eV": {"r²SCAN": 2.63, "PBEsol": 2.22, "RPBE": 2.51}, "end_over_start_eV": {"r²SCAN": -0.38, "PBEsol": -0.19, "RPBE": -0.27}, "log10_of_the_hop's_rate_per_s": {"100 °C": {"r²SCAN": -4.8, "PBEsol": -5.1, "RPBE": -3.6, "spread": 1.5}, "400 °C": {"r²SCAN": 3.3, "PBEsol": 3.2, "RPBE": 4.0, "spread": 0.8}}, "host_settled_by_eV": {"r²SCAN": 0.94}, "in_r²SCAN": {"start's_distance_from_the_void_Å": 0.6, "at_the_start": {"neighbours": {"N": {"count": 3, "shortest_Å": 2.09, "mean_Å": 2.17}, "Si": {"count": 4, "shortest_Å": 2.46, "mean_Å": 2.61}, "W": {"count": 4, "shortest_Å": 2.7, "mean_Å": 2.71}}, "charge_e": 0.24, "volume_Å³": 15.6, "moment_μB": 0.0, "atoms_near": "N 0.77 -0.06 1.94; N -0.85 1.83 0.63; N -0.99 0.90 -1.89; Si -0.39 -2.22 -0.98; Si 0.74 1.16 -2.10; Si -2.15 -1.17 1.12; W 2.10 -1.32 1.07; W -2.50 0.95 -0.40; W 1.80 -1.32 -1.54; W -1.04 0.74 2.40; Si 0.60 2.70 0.36; N -1.72 -2.55 0.08; N 1.29 2.58 -1.26; N 1.78 2.41 1.52; N 0.79 -2.70 1.86; Si -1.75 -0.22 -3.10; N -3.01 -0.69 -1.82"}, "host_atoms_displaced_over_1_Å_at_the_start": {"Si": 1}, "rise_in_the_cell's_pressure_on_insertion_GPa": 1.05, "estimated_change_at_a_relaxed_volume_eV": {"solution_energy": -0.02, "barrier": -0.05}, "at_the_top": {"neighbours": {"N": {"count": 2, "shortest_Å": 2.0, "mean_Å": 2.21}, "Si": {"count": 4, "shortest_Å": 2.4, "mean_Å": 2.59}, "W": {"count": 5, "shortest_Å": 2.51, "mean_Å": 3.08}}, "charge_e": 0.01, "volume_Å³": 17.1, "moment_μB": 0.0, "atoms_near": "N -0.36 0.06 1.96; Si -0.23 1.10 -2.12; N -1.63 1.79 0.21; W 1.00 -1.33 -1.88; Si -1.18 -1.96 -1.16; Si 2.51 0.28 -0.62; N 0.90 2.34 1.17; Si -0.23 2.76 0.00; W 1.90 -1.96 0.85; N -0.03 -2.50 1.54; W -2.08 0.94 1.96; N 0.42 2.66 -1.62; Si -0.51 -1.44 2.88; N -1.95 1.24 -2.44; N -2.57 -2.22 -0.21; W 0.70 1.53 3.04; Si -3.27 -0.95 0.83; W -3.27 1.10 -0.77; N 1.91 -2.86 -0.86"}, "moving_most_across_the_top": "the guest", "at_the_end": {"neighbours": {"N": {"count": 2, "shortest_Å": 2.07, "mean_Å": 2.11}, "Si": {"count": 2, "shortest_Å": 2.46, "mean_Å": 2.72}, "W": {"count": 6, "shortest_Å": 2.49, "mean_Å": 2.9}}, "charge_e": 0.13, "volume_Å³": 17.2, "moment_μB": 0.0}, "jump_Å": 2.55, "neighbours_left_behind": 8, "other_atoms_that_moved_over_1_Å": ["W 1.3"], "band": [[0.0, 0.0], [0.3, 0.15], [0.4, 0.98], [0.5, 1.04], [0.9, 1.43], [1.3, 1.24], [1.8, 0.73], [2.3, 0.15], [2.5, -0.13], [2.5, -0.29]], "other_bands'_tops_eV": ["1.43", "2.10 (unfinished)", "2.55 (unfinished)", "2.57 (unfinished)"], "moved_with_spin": false, "rise_in_the_cell's_pressure_from_start_to_top_GPa": 0.74}, "notes_on_the_results": {"doubts": ["The host settled by 0.9 eV around this guest, so its cell is no longer quite the one that other guests met."]}}], "run_times": ["a search for paths on the learned potential PET-MAD-S 1.6 (113 atoms): 7,365 s on 16 vCPUs (AMD EPYC).", "r²SCAN relaxations and elastic bands in our DFT code, for a guest in a void, 22 runs (113 atoms): 44 to 187 s each on one H100.", "searches for saddles and their ends with a learned potential, and not DFT, 12 runs (113 atoms): 29 to 177 s each on one shared H100.", "a search for paths on the learned potential PET-MAD-S 1.6, 4 runs (113 atoms): 1,696 to 2,780 s each on 4 vCPUs (AMD EPYC).", "searches for lower electronic states, and single points in r²SCAN, PBEsol and RPBE, in our DFT code, 9 runs (112 to 113 atoms): 30 to 113 s each on one H100.", "r²SCAN relaxation of an element's crystal in our DFT code (2 atoms): 13 s on 8 vCPUs (AMD EPYC).", "PBEsol relaxation of an element's crystal in our DFT code (2 atoms): 9 s on 8 vCPUs (AMD EPYC).", "RPBE relaxation of an element's crystal in our DFT code (2 atoms): 10 s on 8 vCPUs (AMD EPYC).", "searches for lower electronic states, and single points in r²SCAN, PBEsol and RPBE, in our DFT code, 2 runs (112 atoms): 32 s each on one H200."]}